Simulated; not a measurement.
{"material": "amorphous Ge₄₆Ga₁₂As₁₁Se₃₁", "nominal_atomic_percent": {"As": 11.0, "Ga": 12.0, "Ge": 46.0, "Se": 31.0}, "how_its_cells_were_made": "A learned potential (a NEP) cooled 6 melts of about 100 atoms (starting temperature 1200 K) at 0.7 K/ps, under 0.3 GPa, and another, PET-MAD, annealed them. VASP, in r²SCAN+rVV10 without spin, then relaxed each glass's atoms and volume at 0 K. The melts were cooled under a load, which was chosen to bring six trial glasses near their measured densities. So fast a quench leaves more disorder than a real glass has, and the composition may really crystallise or unmix.", "cell": "Number 2 of 6. One cell's values scatter about the glass's.", "atoms_in_the_cell": {"As": 11, "Ga": 13, "Ge": 47, "Se": 32}, "structure": {"method": "A learned potential's quench, last relaxed in r²SCAN+rVV10 by our DFT code.", "cubic_cell_side_angstrom": 13.637, "positions_angstrom": {"As": [[3.33, 3.04, 1.55], [12.96, 12.0, 3.7], [9.61, 7.56, 2.13], [6.21, 7.95, 0.52], [8.14, 6.75, 6.21], [8.99, 12.74, 6.53], [5.18, 11.48, 13.47], [4.89, 3.09, 3.53], [9.16, 10.38, 12.86], [11.39, 1.37, 5.58], [3.67, 4.9, 13.53]], "Ga": [[1.3, 10.15, 11.46], [0.23, 0.56, 0.68], [12.77, 10.02, 5.08], [10.15, 1.85, 9.09], [13.46, 0.22, 10.66], [6.2, 7.12, 4.57], [1.09, 10.86, 7.95], [8.26, 7.85, 9.92], [10.48, 0.88, 12.9], [5.09, 9.31, 12.45], [4.22, 9.9, 5.44], [13.6, 7.7, 2.45], [4.41, 3.46, 8.02]], "Ge": [[10.57, 1.1, 3.15], [8.58, 4.28, 3.36], [1.29, 3.07, 4.44], [7.3, 11.12, 2.81], [6.81, 12.09, 7.74], [6.26, 5.1, 3.16], [1.94, 0.28, 6.38], [3.89, 1.01, 8.33], [7.5, 4.06, 13.26], [13.06, 3.24, 6.02], [7.15, 6.31, 8.38], [4.01, 12.04, 1.97], [9.77, 4.8, 12.97], [6.82, 3.9, 8.54], [9.73, 6.95, 11.74], [1.47, 12.77, 2.37], [3.68, 13.31, 12.52], [13.1, 13.23, 5.82], [7.13, 1.98, 1.0], [12.46, 5.57, 3.0], [4.89, 7.24, 8.17], [13.51, 5.87, 13.1], [4.79, 1.55, 0.21], [13.05, 3.85, 9.8], [10.31, 5.2, 1.8], [11.92, 6.63, 7.45], [12.72, 12.15, 0.0], [13.53, 7.56, 9.22], [10.67, 12.32, 2.98], [8.2, 1.9, 3.33], [7.19, 0.85, 11.16], [11.91, 7.76, 12.63], [5.89, 5.54, 0.77], [9.4, 4.7, 5.64], [6.77, 3.28, 11.03], [6.15, 8.93, 2.84], [9.05, 11.43, 4.52], [11.81, 5.23, 5.38], [8.18, 0.27, 13.33], [11.67, 8.7, 1.33], [10.84, 10.94, 0.94], [10.01, 8.19, 6.96], [7.8, 1.15, 5.84], [7.54, 11.68, 0.42], [4.39, 9.51, 9.16], [8.77, 2.96, 7.34], [8.61, 8.08, 13.62]], "Se": [[0.88, 1.65, 12.25], [2.33, 11.45, 5.95], [4.42, 3.1, 11.85], [11.58, 12.65, 11.56], [3.43, 4.05, 5.26], [12.68, 9.27, 10.76], [6.6, 9.6, 10.6], [9.42, 9.61, 8.7], [10.58, 2.9, 11.52], [1.59, 7.2, 0.72], [4.09, 7.42, 5.79], [1.0, 10.66, 0.09], [3.5, 5.47, 8.96], [0.63, 8.25, 4.71], [8.74, 13.59, 9.6], [10.94, 5.16, 9.04], [0.84, 4.04, 7.74], [11.74, 1.91, 1.15], [6.39, 10.09, 6.27], [5.79, 12.85, 3.38], [1.72, 8.59, 8.1], [3.82, 9.68, 2.97], [0.78, 5.92, 10.78], [12.45, 11.22, 7.26], [1.6, 12.12, 9.99], [12.44, 1.11, 8.66], [5.48, 0.37, 6.5], [0.59, 4.01, 2.41], [2.29, 0.89, 3.99], [10.37, 9.34, 4.85], [3.15, 8.55, 11.24], [5.13, 13.49, 10.42]]}}, "density": {"method": "The volume that VASP's r²SCAN+rVV10 gave after the learned potential's quench.", "known_error": "It was about 4% under the measured density in 32 chalcogenide glasses and films.", "g_per_cm3": 5.02}, "thermal_conductivity": {"method": "Calculated by the harmonic theory of Allen and Feldman, in r²SCAN+rVV10 without spin, by our plane-wave PAW DFT code. That relaxed the cell's atoms again at its volume, to 0.003 eV/Å, and found its force constants by perturbation theory, at 420 eV and Γ. They were interpolated to 4×4×4 wavevectors. The long-ranged forces of the Born charges are left out in this cell, where the filled and empty levels at that k-point, which may be a defect's, lie within 0.5 eV, and the levels there are smeared by 0.05 eV. A mode's diffusivity sums its couplings to the others by the heat flux, and we gave that sum's delta function a Gaussian's standard deviation of 0.5 meV, which is four spacings of the lower half of the modes. The modes have Bose–Einstein statistics, and the structure is frozen at every temperature. Anharmonicity, the long free paths of sound waves, any electrons' heat and a film's interfaces are left out.", "known_error": "It usually reads low, and it failed its check on changes. For about 35 chalcogenide glasses and films at room temperature, it gave a median of about 0.75 of the measured value, and 0.6 to 1.15 for eight in ten. Most bulk selenides read about 0.7, as did Ge₂Sb₂Te₅, the best-measured film, while one laboratory's films and two Te-rich glasses mostly read high. It followed the changes among bulk Ge–Ga–Se glasses, but among like tellurides it did worse than assuming none. Other temperatures are unchecked, and many such glasses soften or crystallise below 600 K.", "at_300_k_w_per_m_k": 0.255, "along_x_y_and_z_at_300_k_w_per_m_k": [0.215, 0.252, 0.298], "by_temperature_w_per_m_k": {"100 K": 0.218, "150 K": 0.239, "200 K": 0.248, "250 K": 0.252, "300 K": 0.255, "400 K": 0.258, "500 K": 0.259, "600 K": 0.26}}, "run_times": ["r²SCAN+rVV10 relaxation, perturbation theory and Allen–Feldman sums in our DFT code (103 atoms): 3,354 s on 16 vCPUs (AMD EPYC)."]}